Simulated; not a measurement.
{"formula": "Be2SiO4", "space_group": "R-3", "property": "the electronic and static permittivities, Born charges and optical vibrations at Γ", "method": {"name": "the dielectric response, starting from the crystal as relaxed in HSEsol", "program": "our DFT code", "run_in": "HSEsol", "as_run": ["Our DFT code calculated the response to a field and the vibrations at Γ by perturbation theory in HSEsol, for the relaxed crystal."], "by_quantity": ["birefringence: HSEsol, of the electrons alone, at long wavelengths; in size", "refractive index: HSEsol, of the electrons alone, at long wavelengths"], "in_general": "Perturbation theory gives the electronic permittivity and, except in most magnets, the Born charges. Where it can't take the ground state's functional, another stands in. Harmonic vibrations give the ions' part. Against measurements, r²SCAN's electronic permittivity was typically 5% off (HSE06's 2%), at worst 31% high or 66% low, and the top frequency 3%. Across 120 crystals, r²SCAN's static permittivity was typically 4% off below 20, and 21% above. Our DFT code gives the electrons' response and force constants. A repeat uses VASP. Our own scripts take slopes where runs give only forces or Berry phases, impose symmetry and sum rules, find the modes, and apply Gonze and Lee's formulas."}, "notes": ["Our DFT code calculated the response to a field and the vibrations at Γ by perturbation theory in HSEsol, for the relaxed crystal."], "structure": {"cell": {"a": 12.395, "c": 8.19}, "sites": [["Be", "18f", 0.0158, 0.2101, 0.4156], ["Be", "18f", 0.0178, 0.2119, 0.0844], ["Si", "18f", 0.0162, 0.2118, 0.7499], ["O", "18f", 0.0003, 0.6674, 0.5835], ["O", "18f", 0.087, 0.209, 0.5844], ["O", "18f", 0.0881, 0.2094, 0.2498], ["O", "18f", 0.0883, 0.2102, 0.9155]], "relaxed_in": "HSEsol", "starting_structure": "a measured one from the Crystallography Open Database"}, "values": {"electronic_permittivity": 2.72, "static_permittivity": 5.8, "refractive_index": 1.65, "birefringence": 0.015, "lowest_optical_vibration_at_Γ_in_cm⁻¹": 159, "highest_vibration_at_Γ_without_the_longitudinal_shift_in_cm⁻¹": 1048, "highest_vibration_at_Γ_with_the_longitudinal_shift_in_cm⁻¹": 1142}, "notes_on_the_results": {"notes": ["Electronic permittivity ε∞, with the ions held: 2.71 in the plane of a and b and 2.76 along c, with a mean of 2.72. Well below the gap and above the vibrations, the mean gives a refractive index of 1.650, and the birefringence is 0.015, with the higher index for a field along c.", "Born charges in e, as means over directions, with their range over an element's sites: Be +1.91 to +1.92, Si +3.23, O −1.77 to −1.76.", "Static permittivity, with the ions free and the cell held: 5.80 in the plane of a and b and 5.93 along c, with a mean of 5.84. Of the 3.12 that the ions add to the mean, 0.58 comes from the vibration at 714 cm⁻¹ (kinetic energy 55% Be and 44% O), 0.37 from that at 749 cm⁻¹ (64% Be and 35% O) and 0.35 from that at 420 cm⁻¹ (80% O and 11% Si). The lowest vibration that adds 0.1 or more is at 345 cm⁻¹ (94% O), and adds 0.16. The polar vibrations' mean frequency, weighted by what each adds and taken over inverse squares, is 616 cm⁻¹.", "Optical vibrations at Γ, without the longitudinal shift, run from 159 to 1048 cm⁻¹, and number 123. The lowest one's kinetic energy is 72% O and 19% Si, and the highest one's 59% O, 29% Si and 12% Be. With the field that a long polar wave brings, the highest frequency in any direction is 1142 cm⁻¹, and that vibration's kinetic energy is 51% O, 25% Si and 24% Be."]}, "run_times": {"this_calculation": ["Our DFT code, HSEsol DFPT Γ-point phonons with their ground state (42 atoms, 3×3×3 k-mesh): 34 min on 32 vCPUs (AMD EPYC).", "Our DFT code, HSEsol single point (42 atoms, 2×2×2 k-mesh): 22 s on 16 vCPUs (AMD EPYC).", "Our DFT code, HSEsol DFPT permittivity and Born charges with their ground state (42 atoms, 2×2×2 k-mesh): 4.2 min on 16 vCPUs (Intel Xeon).", "Together these used 19 vCPU-hours."]}}